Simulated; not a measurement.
{"formula": "BiGaAl2S6", "space_group": "C2/c", "property": "one free layer's structure and bands, and the energy to peel it off the crystal", "method": {"name": "r²SCAN+rVV10, with HSE06 for the gap that is marked so", "program": "dft", "known_error": "In our tests its exfoliation energies lay within the wide scatter of measurements for three crystals and 35% under the one measurement for a fourth, the gaps of 11 monolayers were on average a fifth narrower than tunnelling spectra give on a substrate (which itself narrows them), and the ionisation energies of three dichalcogenides were within 0.15 eV of the usual values on a substrate, so that with the narrow gaps their affinities came out 0.4 to 0.6 eV too large, while wide-gap BN's ionisation energy was 1.5 eV too small. Those tests were all without HSE06."}, "notes": ["X lies along the layer's a, and Y along its b.", "The layer's other figures leave out spin–orbit coupling.", "The layer was relaxed with about 14 Å of vacuum between its images, keeping its symmetry, and wasn't tested for distortions or unstable vibrations. Its cell is converged to about 0.3% by its stress, with any steps made between relaxations in fixed cells.", "The space group and the ground state are the bulk crystal's, as are the sizes of the errors in the later notes, though their warnings about the method hold for the layer too.", "The remaining notes are on the crystal's structure and ground state.", "Without spin–orbit coupling, the gap in r²SCAN+rVV10 of a compound of Pb, Bi or Po can be far wider than the real one, as it is in PbTe and Bi₂Te₃.", "With spin–orbit coupling a gap in r²SCAN+rVV10 is usually too narrow, so it needn't be nearer the real one than the gap without."], "caution": "Some of these results are doubtful; see the notes after them.", "values": {"exfoliation_energy_meV_per_Å2": 15.1, "exfoliation_energy_meV_per_atom": 63, "layer_band_gap_eV": 2.86, "layer_gap_is_direct": null, "layer_least_direct_gap_eV": 2.94, "layer_least_direct_gap_at": "Γ", "layer_band_gap_hse06_eV": 3.31, "layer_band_gap_with_spin_orbit_eV": 2.21, "layer_ionisation_energy_eV": 6.43, "layer_electron_affinity_eV": 3.56, "layer_magnetic_order": "none", "layer_thickness_between_outermost_nuclei_Å": 3.01, "layer_strain_when_freed_percent": {"least": -0.3, "greatest": 0.2}, "layer_spacing_in_the_crystal_Å": 5.81, "shortest_contact_between_layers_Å": 3.39}, "structure": {"free_layer": {"layer_group_in_its_standard_setting": "p2/b11", "cell": {"a": 6.71, "b": 12.504, "gamma": 90.0}, "columns": ["element", "x", "y", "height_Å"], "atoms": [["Bi", 0.25, 0.585, 0.0], ["Bi", 0.75, 0.415, 0.0], ["Ga", 0.25, 0.3169, 0.0], ["Ga", 0.75, 0.6831, 0.0], ["Al", 0.4319, 0.9133, -0.859], ["Al", 0.9318, 0.0867, -0.859], ["Al", 0.0681, 0.9133, 0.859], ["Al", 0.5681, 0.0867, 0.859], ["S", 0.0357, 0.2425, -1.506], ["S", 0.5357, 0.7575, -1.506], ["S", 0.3998, 0.4318, -1.5], ["S", 0.8998, 0.5682, -1.5], ["S", 0.0979, 0.9332, -1.428], ["S", 0.5979, 0.0668, -1.428], ["S", 0.4021, 0.9332, 1.428], ["S", 0.9021, 0.0668, 1.428], ["S", 0.1002, 0.4318, 1.5], ["S", 0.6002, 0.5682, 1.5], ["S", 0.4643, 0.2425, 1.506], ["S", 0.9643, 0.7575, 1.506]], "relaxed_in": "r²SCAN+rVV10"}, "bulk_crystal": {"cell": {"a": 12.534, "b": 12.477, "c": 6.73, "beta": 112.03}, "sites": [["Bi", "4e", 0, 0.0899, 0.25], ["Ga", "4e", 0, 0.8161, 0.25], ["Al", "8f", 0.0802, 0.4148, 0.1289], ["S", "8f", 0.1195, 0.43, 0.4915], ["S", "8f", 0.1253, 0.2528, 0.0636], ["S", "8f", 0.1287, 0.0685, 0.688]], "relaxed_in": "r²SCAN+rVV10", "starting_structure": "a calculated one from the Alexandria database"}}, "ground_state": {"method": "r²SCAN+rVV10", "program": "dft", "energy_above_hull_meV_per_atom": 82, "magnetic_order": "none"}, "notes_on_the_results": {"notes": ["The layer's gap comes out indirect, with its valence top at Y and its conduction bottom at Γ, but by under 0.1 eV, too little for the method to settle.", "In HSE06, by the DFT code, at the same positions and without spin–orbit coupling, the layer's gap is 3.31 eV, direct or nearly so. The crystal's gap in HSE06 is 2.93 eV.", "In the DFT code's r²SCAN+rVV10, the layer's gap is 2.21 eV with spin–orbit coupling and 2.86 eV without.", "The shortest contact between the crystal's layers is Al–S, which may be partly a chemical bond, unlike those in the van der Waals crystals of our tests."]}, "run_times": {"this_property": ["r²SCAN+rVV10 single point, 13 runs (20 atoms, 40 k-points): 8 to 13 s each on 16 vCPUs (AMD EPYC), summing to 2.0 min.", "r²SCAN+rVV10 single point, 3 runs (20 atoms, cell with vacuum): from 27 s (6 k-points) to 36 s (8 k-points) on 4 vCPUs (AMD EPYC), summing to 96 s.", "r²SCAN+rVV10 relaxation in a fixed cell, 4 runs (20 atoms, 8 k-points, cell with vacuum): from 15 s (6 steps) to 23 s (7 steps) on 16 vCPUs (AMD EPYC), summing to 73 s.", "r²SCAN+rVV10 single point with band energies, 4 runs (20 atoms, 8 k-points, cell with vacuum): from 19 s (bands at 22 k-points) to 26 s (bands at 27 k-points) on 16 vCPUs (AMD EPYC), summing to 89 s.", "HSE06 single point with band energies, 2 runs (20 atoms): 26 s (24 k-points, bands at 1 k-point) and 34 s (4 k-points, bands at 4 k-points, cell with vacuum) on 32 vCPUs (AMD EPYC).", "r²SCAN+rVV10+SOC single point with band energies, 2 runs (20 atoms, 6 k-points, cell with vacuum): 50 s (with a search for the band edges over many further k-points) and 88 s (bands at 14 k-points) on 16 vCPUs (AMD EPYC).", "Together these used 2.5 vCPU-hours."]}}